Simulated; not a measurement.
{"formula": "HoMn2Si2", "space_group": "I4/mmm", "property": "electric field gradients and quadrupole couplings", "method": {"name": "r²SCAN", "program": "our DFT code", "known_error": "In our tests on 74 crystals, none a known magnet or with a U, 83 quadrupole couplings lay typically 10% from the measured ones, but small ones can be far off, and in four salts with nearly degenerate d orbitals Fe's Mössbauer splittings were mostly 1.6 to 3 times too large."}, "notes": ["The gradients are for atoms at rest. Vzz is the tensor's principal value of largest size. A coupling is the size of eQVzz/h, for the isotope's tabulated quadrupole moment Q (Stone, IAEA, INDC(NDS)-0833, 2021).", "The gradients are those of the magnetic state, whose order, uneven filling of the orbitals or slight distortion can give a site a gradient or an asymmetry that the structure's symmetry forbids. Where it makes a site's atoms differ, the largest is given. An NQR line leaves out the hyperfine field of that order, which would split it.", "In our tests on five metals of lanthanides with 4f in the core, each relaxed in both codes, our DFT code's and VASP's gradients at atoms other than the lanthanide and Pt differed by up to a quarter, and small ones and their asymmetries by more.", "Any hyperfine field from the 4f moments of Ho is left out.", "The remaining notes are on the crystal's structure and ground state.", "Ho is calculated as trivalent, with its 4f electrons held in the core, so their moment and levels are left out. Its PAW file is pslibrary's, regenerated with an added f projector that was set by agreement with VASP.", "r²SCAN can give a metal moments that are too large, or that the real one lacks, and can choose the wrong order."], "caution": "Some of these results are doubtful; see the notes after them.", "structure": {"cell": {"a": 3.865, "c": 10.444}, "sites": [["Ho", "2a", 0, 0, 0], ["Mn", "4d", 0, 0.5, 0.25], ["Si", "4e", 0, 0, 0.3829]], "relaxed_in": "r²SCAN", "starting_structure": "a measured one from the Crystallography Open Database"}, "values": {"sites": {"Ho": {"Vzz_1e21_V_per_m2": null}, "Mn": {"Vzz_1e21_V_per_m2": 0.82, "asymmetry": 0.0, "Vzz_axis": "along c", "isotope": "55Mn", "quadrupole_coupling_size_MHz": 6.53, "highest_NQR_line_MHz": 1.96}, "Si": {"Vzz_1e21_V_per_m2": 1.75, "asymmetry": 0.0}}}, "ground_state": {"method": "r²SCAN", "program": "our DFT code", "energy_above_hull_meV_per_atom": 0, "magnetic_order_without_4f_moments": "antiferromagnetic"}, "notes_on_the_results": {"notes": ["In 10²¹ V/m², Vzz comes out as −8.27 (asymmetry 0.00) at Ho. That isn't given as a value, since the 4f electrons are frozen as a round shell, which leaves out their own gradient.", "By Löwdin's projections, Mn's d orbitals hold 5.88 electrons, and dxy + dx²−y² − (dxz + dyz)/2 − dz² is +0.02, with z along the axis of Vzz. These counts move charge from anions to cations, so they compare only between sites with like neighbours, and to about 0.03 electron. A positive imbalance makes Vzz more positive, but uneven p orbitals, which aren't counted, often outweigh it.", "At Si, a coarser mesh of k-points may change the gradient by up to a quarter, or by 0.04 × 10²¹ V/m² where it is small."]}, "run_times": {"this_property": ["Our DFT code, r²SCAN single point with electric field gradients, 2 runs (10 atoms, spin-polarised): 17 s (2,560 k-points) and 17 s (1,152 k-points) on 16 vCPUs (AMD EPYC).", "Our DFT code, r²SCAN single point (10 atoms, 588 k-points, spin-polarised): 12 s on 16 vCPUs (AMD EPYC).", "Together these used 12 vCPU-minutes."]}}